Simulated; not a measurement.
{"formula": "Ni2InS3", "space_group": "P-3m1", "property": "Bader charges", "method": {"name": "r²SCAN, with Bader's analysis of the density", "program": "our DFT code", "known_error": "In our tests on over 100 crystals, our DFT code's and VASP's mean charges of an element differed by 0.01 e in the median, and by about 0.3 e at most, in perchlorates, where our DFT code's match a calculation with all the electrons."}, "notes": ["Sites are numbered by element in the order of the structure's list, and are given only where an element's atoms differ by 0.05 e or more.", "A Bader charge is not an oxidation state: in a salt it's usually smaller, and in an alloy it also counts how the atoms share the space.", "Our own script averages the atoms' charges, and gives any maximum of the density on a bond between two like atoms of a non-metal or metalloid to those atoms.", "Electrons between the atoms, as in an electride, count as an atom's unless the density has a maximum there.", "The remaining notes are on the crystal's structure and ground state.", "Without a U, r²SCAN can turn an insulating sulfide or selenide with moments into a metal, as r²SCAN did GaV₄S₈ in our tests, though most such metals had no gap in HSE06 either.", "r²SCAN can give a metal moments that are too large, or that the real one lacks, and can choose the wrong order."], "caution": "The crystal's structure or ground state is in some doubt; see the notes after the results.", "structure": {"cell": {"a": 6.809, "c": 5.052}, "sites": [["Ni", "1a", 0, 0, 0], ["Ni", "3e", 0.5, 0, 0], ["In", "2d", "1/3", "2/3", 0.3822], ["S", "6i", 0.1757, 0.8243, 0.7745]], "relaxed_in": "r²SCAN", "starting_structure": "a calculated one from the Alexandria database"}, "values": {"mean_charges_e": {"Ni": 0.54, "In": 0.93, "S": -0.67}, "charges_of_unlike_sites_e": {"Ni1": 0.82, "Ni2": 0.45}, "mean_basin_volumes_Å3": {"Ni": 10.9, "In": 18.8, "S": 20.3}}, "ground_state": {"method": "r²SCAN", "program": "our DFT code", "energy_above_hull_meV_per_atom": 81, "magnetic_order": "antiferromagnetic"}, "notes_on_the_results": {"notes": ["The remaining notes are on the crystal's structure and ground state.", "A non-collinear magnetic order, of which none was calculated, is likely to be lower.", "In its magnetic order, a distortion strains the crystal by up to 0.2%, which is averaged out in the structure that is given."]}, "run_times": {"this_property": ["Our DFT code, r²SCAN single point with Bader charges (24 atoms, 288 k-points, spin-polarised): 1.8 min on 16 vCPUs (Intel Xeon)."]}}